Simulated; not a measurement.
{"formula": "Ni5SiSb", "space_group": "P4/mmm", "property": "electric field gradients and quadrupole couplings", "method": {"name": "r²SCAN", "program": "our DFT code", "known_error": "In our tests on 74 crystals, 83 quadrupole couplings of various elements lay typically 10% from the measured ones, and within 25% four times in five, though small ones can be far off."}, "notes": ["The gradients are for atoms at rest. Vzz is the tensor's principal value of largest size. A coupling is the size of eQVzz/h, for the isotope's tabulated quadrupole moment Q (Stone, IAEA, INDC(NDS)-0833, 2021). A site's number counts its element's sites in the structure's order.", "Spin–orbit coupling is left out, which can move the gradients at and beside Sb. In our tests it moved some heavy elements' by next to nothing, and Bi's in Bi₂Se₃ by over half."], "caution": "Some of these results are doubtful; see the notes after them.", "structure": {"cell": {"a": 3.714, "c": 6.265}, "sites": [["Ni", "1a", 0, 0, 0], ["Ni", "4i", 0, 0.5, 0.2908], ["Si", "1b", 0, 0, 0.5], ["Sb", "1c", 0.5, 0.5, 0]], "relaxed_in": "r²SCAN", "starting_structure": "a calculated one from the Alexandria database"}, "values": {"sites": {"Ni1": {"Vzz_1e21_V_per_m2": -2.82, "asymmetry": 0.0, "isotope": "61Ni", "quadrupole_coupling_size_MHz": 11.1, "highest_NQR_line_MHz": 5.53}, "Ni2": {"Vzz_1e21_V_per_m2": 1.93, "asymmetry": 0.55, "isotope": "61Ni", "quadrupole_coupling_size_MHz": 7.56, "highest_NQR_line_MHz": 3.97}, "Si": {"Vzz_1e21_V_per_m2": 0.88, "asymmetry": 0.0}, "Sb": {"Vzz_1e21_V_per_m2": -0.05, "asymmetry": 0.0, "Vzz_axis": "along c", "isotope": "121Sb", "quadrupole_coupling_size_MHz": 0.636, "highest_NQR_line_MHz": 0.191}}}, "ground_state": {"method": "r²SCAN", "program": "our DFT code", "energy_above_hull_meV_per_atom": 60, "magnetic_order": "none"}, "notes_on_the_results": {"notes": ["At Sb, a coarser mesh of k-points changes the gradient by 57%.", "By Löwdin's projections, Sb's p orbital along the axis of Vzz holds 1.24 electrons, and the two across it 1.23 each on average. These counts move charge from anions to cations, so they compare only between sites with like neighbours, and to about 0.03 electron. In our tests an imbalance of under 0.2 electron followed the gradient poorly.", "The gradient at Ni1 and Ni2 is less sure than the known error says. In our repeats of gradients over 0.3 × 10²¹ V/m² that passed our other checks, our DFT code's and VASP's sizes differed by over a quarter at 17 of 48 sites of Ni and 12 of 44 of Ir, against 4% of all others.", "At Ni1, Ni2 and Si, a coarser mesh of k-points may change the gradient by up to a quarter, or by 0.04 × 10²¹ V/m² where it is small."]}, "run_times": {"this_property": ["Our DFT code, r²SCAN single point with electric field gradients (7 atoms, 4,356 k-points): 16 s on 16 vCPUs (AMD EPYC).", "Our DFT code, r²SCAN single point with electric field gradients (7 atoms, 2,016 k-points): 26 s on 4 vCPUs (AMD EPYC).", "Our DFT code, r²SCAN single point (7 atoms, 980 k-points): 21 s on 4 vCPUs (AMD EPYC).", "Together these used 7.4 vCPU-minutes."]}}